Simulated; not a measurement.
{"formula": "CdTe", "space_group": "F-43m", "property": "the elastic constants, and the bulk, shear and Young's moduli", "method": {"name": "small strains, starting from the crystal as relaxed in revTPSS", "program": "VASP 6.6.1", "run_in": "revTPSS", "as_run": ["VASP strained the relaxed crystal, in revTPSS."], "in_general": "The cell is strained slightly along each independent direction, its atoms are relaxed, and the elastic constants are read from the stresses, in the ground state's own method and magnetic order. The moduli are Hill's means for a dense polycrystal at 0 K. They say how a perfect crystal gives at first, and nothing of when it yields or breaks. Our DFT code, VASP or ABINIT gives the forces and stresses, and our own scripts fit the constants to them. Outside our DFT code they also relax the atoms, and they correct VASP's stress for its cutoff."}, "notes": ["VASP strained the relaxed crystal, in revTPSS."], "values": {"bulk_modulus_in_GPa": 38, "shear_modulus_in_GPa": 13, "Young's_modulus_in_GPa": 35}, "structure": {"cell": {"a": 6.55}, "sites": [["Cd", "4a", 0, 0, 0], ["Te", "4c", 0.25, 0.25, 0.25]], "relaxed_in": "revTPSS", "starting_structure": "a measured one from the Crystallography Open Database"}, "notes_on_the_results": {"notes": ["Elastic constants in GPa (atoms relaxed under strains of about 1%): C₁₁ = 48.0, C₁₂ = 32.4, C₄₄ = 18.3.", "A polycrystal, by Hill's mean: bulk modulus 37.6 GPa, shear modulus 13.0 GPa, Young's modulus 35.0 GPa, Poisson's ratio 0.34."]}, "run_times": {"this_calculation": ["The learned potential PET-OMat, finite-difference Hessian to precondition DFT's relaxation, 2 runs (2 atoms): 7 to 8 s each on 4 vCPUs (Intel Xeon).", "VASP, revTPSS relaxation in a fixed cell for the elastic constants, 2 runs (2 atoms, 9×9×9 k-mesh, 3 steps): 57 to 89 s each on 16 vCPUs (AMD EPYC).", "Together these used 40 vCPU-minutes."]}}